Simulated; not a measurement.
{"formula": "PrNiGe3", "space_group": "Cmmm", "property": "Bader charges", "method": {"name": "r²SCAN, with Bader's analysis of the density", "program": "our DFT code", "known_error": "In our tests on ten compounds of lanthanides with 4f in the core, our DFT code's charge on the lanthanide was 0.03 to 0.08 e higher than VASP's, and no other element's differed by more."}, "notes": ["Sites are numbered by element in the order of the structure's list, and are given only where an element's atoms differ by 0.05 e or more.", "A Bader charge is not an oxidation state: in a salt it's usually smaller, and in an alloy it also counts how the atoms share the space.", "Our own script averages the atoms' charges, and gives any maximum of the density on a bond between two like atoms of a non-metal or metalloid to those atoms.", "Electrons between the atoms, as in an electride, count as an atom's unless the density has a maximum there.", "The remaining notes are on the crystal's structure and ground state.", "Pr is calculated as trivalent, with its 4f electrons held in the core, so their moment and levels are left out. Its PAW file is pslibrary's, regenerated with an added f projector that was set by agreement with VASP."], "caution": "The crystal's structure or ground state is in some doubt; see the notes after the results.", "structure": {"cell": {"a": 4.147, "b": 21.775, "c": 4.191}, "sites": [["Pr", "4i", 0, 0.1682, 0], ["Ni", "4j", 0, 0.3923, 0.5], ["Ge", "4i", 0, 0.4435, 0], ["Ge", "4j", 0, 0.0566, 0.5], ["Ge", "4j", 0, 0.2843, 0.5]], "relaxed_in": "r²SCAN", "starting_structure": "a calculated one from the Materials Project"}, "values": {"mean_charges_e": {"Pr": 1.49, "Ni": -0.45, "Ge": -0.35}, "charges_of_unlike_sites_e": {"Ge1": -0.12, "Ge2": -0.1, "Ge3": -0.81}, "mean_basin_volumes_Å3": {"Pr": 20.1, "Ni": 14.2, "Ge": 20.1}}, "ground_state": {"method": "r²SCAN", "program": "our DFT code", "energy_above_hull_meV_per_atom": 7, "magnetic_order_without_4f_moments": "none"}, "notes_on_the_results": {"notes": ["The remaining notes are on the crystal's structure and ground state.", "Learned potentials relaxed some other structures of this formula and put them higher, and DFT didn't calculate them, so one may still be lower."]}, "run_times": {"this_property": ["Our DFT code, r²SCAN single point with Bader charges (10 atoms, 480 k-points): 93 s on 4 vCPUs (AMD EPYC)."]}}